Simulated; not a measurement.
{"formula": "Ni2AuSn", "space_group": "Pmmn", "property": "electric field gradients and quadrupole couplings", "method": {"name": "r²SCAN", "program": "our DFT code", "known_error": "These runs use's own PAW data, which differ from the ground state's."}, "notes": ["The gradients are for atoms at rest. Vzz is the tensor's principal value of largest size. A coupling is the size of eQVzz/h, for the isotope's tabulated quadrupole moment Q (Stone, IAEA, INDC(NDS)-0833, 2021).", "Spin–orbit coupling is left out, which can move the gradients at and beside Au and Sn. In our tests it moved some heavy elements' by next to nothing, and Bi's in Bi₂Se₃ by over half."], "caution": "Some of these results are doubtful; see the notes after them.", "values": {"sites": {"Ni": {"Vzz_1e21_V_per_m2": -0.42, "asymmetry": 0.5, "isotope": "61Ni", "quadrupole_coupling_size_MHz": 1.64, "highest_NQR_line_MHz": 0.855}, "Au": {"Vzz_1e21_V_per_m2": 1.56, "asymmetry": 0.29, "Vzz_axis": "along b (towards a neighbouring Sn)", "isotope": "197Au", "quadrupole_coupling_size_MHz": 20.6, "highest_NQR_line_MHz": 10.5}, "Sn": {"Vzz_1e21_V_per_m2": 1.43, "asymmetry": 0.42}}}, "structure": {"origin_choice": 2, "cell": {"a": 4.389, "b": 5.907, "c": 4.454}, "sites": [["Ni", "4e", 0.25, 0.0002, 0.2089], ["Au", "2a", 0.25, 0.25, 0.7164], ["Sn", "2b", 0.25, 0.75, 0.7233]], "relaxed_in": "r²SCAN", "starting_structure": "a calculated one from the Alexandria database"}, "ground_state": {"method": "r²SCAN", "program": "our DFT code", "energy_above_hull_meV_per_atom": 76, "magnetic_order": "none"}, "notes_on_the_results": {"notes": ["By Löwdin's projections in our DFT code, Au's d orbitals hold 9.66 electrons, and dxy + dx²−y² − (dxz + dyz)/2 − dz² is +0.01, with z along the axis of Vzz. These counts move charge from anions to cations, so they compare only between sites with like neighbours, and to about 0.03 electron. A positive imbalance makes Vzz more positive, but uneven p orbitals, which aren't counted, often outweigh it.", "The gradient at Au is less sure than the known error says. Those of linear gold(I) were 11 to 38% too small, and those of square-planar gold(III) up to 1.9 mm/s off, most of all where the measured one is near zero.", "The gradient at Ni is less sure than the known error says. In our repeats of gradients over 0.3 × 10²¹ V/m² that passed our other checks, our DFT code's and VASP's sizes differed by over a quarter at 17 of 48 sites of Ni, against 4% of the sites of most other elements.", "At Ni and Sn, a coarser mesh of k-points may change the gradient by up to a quarter, or by 0.04 × 10²¹ V/m² where it is small."]}, "run_times": {"this_property": ["Our DFT code, r²SCAN single point with electric field gradients (8 atoms, 3,380 k-points): 2.7 min on 4 vCPUs (Intel Xeon).", "Our DFT code, r²SCAN single point with electric field gradients on a coarser k-mesh as a check (8 atoms, 1,600 k-points): 2.0 min on 4 vCPUs (Intel Xeon).", "Our DFT code, r²SCAN single point (8 atoms, 768 k-points): 85 s on 4 vCPUs (Intel Xeon).", "Together these used 25 vCPU-minutes."]}}